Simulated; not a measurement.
{"subject": "A step of wet etching: the Si–Si bond of SiH(OSiH₃)(SiH₃)–SiH₃, attacked in water by HF₂⁻ with NH₄⁺, with 3 further water molecules", "context": "The cluster is a free molecule that stands for one site of silicon's native oxide, with no lattice to hold it. The etchant is met in buffered HF. Clusters and etchants are crossed systematically, so this needn't be a workable etch, and one step's rate isn't a film's etch rate.", "cluster_smiles": "[SiH3]O[SiH:1]([SiH3])[SiH3:2]", "etchant_smiles": "[F-:3].F.[NH4+]", "numbered_atoms": "1 is the centre, 2 leaves it, and 3 or an atom like it attacks. Protons on N, O, S and halogens are free to move, so the names are of the starting forms.", "total_charge": 0, "method": {"search": "A learned potential (OrbMol-v2), with a correction for the solvent that we fitted to DFT, searched at random for the complexes, intermediates and saddles, with protons passing directly or by way of the other molecules. It kept only paths on which the named etchant breaks the named bond, though a water may bind the centre too, and which leave the cluster's other bonds whole. So an attack by another of the molecules, on another bond or on a capping group may be faster. Most of that search ran on a quicker network that we taught to copy the potential, which then refined the lowest. All structures are closed shells, so no path by way of radicals, or of the solid's own electrons and holes, was searched.", "structures_and_vibrations": "B3LYP-D4 in PySCF, in a C-PCM continuum of water with SMD's radii (but at least 2 Å for metals), then converged the lowest candidates, followed each saddle downhill to both its ends by relaxations in short steps, and gave the vibrations, by differences of its forces. Its basis is def2-SVP on H to F, and def2-TZVP on heavier atoms without the main groups' f functions, with diffuse functions on N, chalcogens and halogens. Every structure, vibration and energy here is from DFT or beyond. ", "energies": "Final energies are single points by PySCF, in the def2-TZVPD basis with density fitting, in SMD's continuum of water at 25 °C, with SMD18's radii for Br and I and at least 2 Å for each metal. Elements past Kr have def2's scalar-relativistic core potentials, and there is no other relativity, no spin–orbit coupling and no counterpoise correction. The second continuum is C-PCM, with 1.2 times the van der Waals radii (1.32 Å for H, and at least 2.4 Å for metals) and no surface tensions. The values in a vacuum are on the same structures. There most ions with two or more negative charges don't bind their last electrons, which only the basis holds in. CCSD(T) is a composite estimate of its basis limit in a vacuum, with ωB97M-V's solvation energy added: Hartree–Fock in quadruple zeta, MP2's correlation extrapolated from triple and quadruple zeta (both by PySCF), and Psi4's DLPNO-CCSD(T) less its local MP2 in triple zeta, with its normal cut-offs, but for a tight one on pairs and looser ones on triples. The bases are jun-cc-pV(n+d)Z for H, B to F and Al to Cl, cc-pwCVnZ for the d block, and aug-cc-pwCVnZ less its highest diffuse shell for the heavier p block, with core potentials from Cu on. The d block's outer cores and the heavier p block's d shells are correlated, and other cores are frozen. On 14 small reactions of ours, the local approximation was 0.014 eV (0.6% of their mean size) from canonical CCSD(T) on average, and at most 0.04 eV (3%), and bound every complex a little too weakly. ωB97M-V was repeated in def2-QZVPPD, as a check of the basis. Psi4 repeated ωB97M-V as a second code, with PCMSolver's IEF-PCM on the same spheres, in the median of five tilings. It began from PySCF's orbitals in a small basis, and took from PySCF SMD's surface tensions and any core potentials' integrals.", "charges_and_bond_orders": "Charges, Wiberg's bond orders (both in intrinsic atomic orbitals) and frontier levels are ωB97M-V's in SMD. Atoms are numbered by their lines in that point's own structure, and angles are in degrees.", "free_energies": "A free energy adds to each method's energy the zero-point and thermal terms of a rigid rotor and harmonic oscillator, with Grimme's free-rotor entropy for soft modes, at 1 mol/L. Each state is the lowest arrangement that was found for it, with no symmetry number or entropy of conformers, so values are for one bond. Changes of conformer and of hydrogen bonds, the moves of protons away from an intermediate's centre or within the reactants' and products' complexes, and a metal's uptake of water are all taken to be fast.", "barriers_and_rates": "The barrier is the largest rise in free energy along the path, from the separate reactants, their complex, or any intermediate that is reached before that rise's top. B3LYP-D4, with estimated thermal terms, judges which minima off the path are so reached. But where such a minimum seemed deep enough to raise the barrier, and its way in lay within about 30 kJ/mol of that top, ωB97M-V at 25 °C settles it for all methods. Every method's barrier is along the path that is lowest by ωB97M-V, which needn't be its own lowest. Rates are Eyring's, with no tunnelling or recrossing. The continuum is that of pure water at 25 °C at every temperature, which is a rough stand-in for a hot or concentrated bath, and its own entropy is counted in the energy. Bringing molecules together costs a gas's entropy here, so a barrier from the separate reactants probably grows too fast with temperature, by roughly 15 kJ/mol in 100 K, and these rates give no reliable activation energy."}, "known_errors": "These calculations missed their check against measurements, in every method. On 31 measured rates of molecules in water, ωB97M-V's barriers are 13 kJ/mol (17%) off on average, which is over a hundredfold in rate. It orders 49 of 53 clearly different pairs of molecules' rates rightly, but its differences are about as far off as the measured ones are large. Against 19 etch rates of Si, Ge and their compounds, each taken as one site's barrier, it's 27 kJ/mol (30%) off, and orders only 16 of 21 clear pairs rightly, so it doesn't predict selectivities. Its 22 activation energies are 30 kJ/mol (51%) too low on average. No molecule tested an oxidation, fluoride's attack on Si, or any bond of Si or Ge but Si–O, and nothing tested HfO₂, ZrO₂, a low-k film or any III–V compound but AlN. For Si–Si and Si–H bonds, ωB97M-V's barriers are 4 kJ/mol (5%) off on average against five etch rates of silicon, in baths with no oxidant. In our own tests, three new searches in place of the one, with an earlier and less thorough way of following them up, moved 102 barriers by 4 kJ/mol (6%) on average, 13 of them by over 10, and by at most 26. Converging and vibrating the structures again in a triple-zeta basis on every atom moved 21 smaller cases' barriers by 1.2 kJ/mol (1.4%) on average, and by at most 4. The forces leave out the grid's response. Adding it, on a finer grid, moved 34 structures' free energies by 0.3 kJ/mol on average (0.4% of a typical barrier), and by at most 3.", "separate_reactants": {"about": "The zero of every level is the cluster alone at 1 mol/L, and the etchant together with its waters at 1 mol/L, each in the continuum. That leaves out the coming together of HF₂⁻ and NH₄⁺ from a dilute bath, whose free energy is +11 kJ/mol by ωB97M-V at 1 mol/L, from three waters round each.", "cluster": {"centre": "Si3", "centre's_charge": 0.69, "centre's_neighbours": [{"atoms": "Si3–Si5", "group": "SiH₃, which leaves", "length_ang": 2.353, "bond_order": 0.96, "charge": 0.36}, {"atoms": "Si3–O2", "group": "O(Si)", "length_ang": 1.66, "bond_order": 0.72, "charge": -1.01, "hydrogen_bonds_accepted": 0, "angle_from_the_leaving_atom": 110}, {"atoms": "Si3–Si4", "group": "SiH₃", "length_ang": 2.354, "bond_order": 0.96, "charge": 0.35, "angle_from_the_leaving_atom": 111}, {"atoms": "Si3–H9", "group": "H", "length_ang": 1.487, "bond_order": 0.92, "charge": -0.14, "angle_from_the_leaving_atom": 110}], "highest_filled_eV": -9.36, "lowest_empty_eV": 0.817}, "etchant_with_its_waters": {"molecules": "HF₂⁻ + NH₄⁺ + 3 H₂O", "highest_filled_eV": -11.541}}, "mechanism": "associative: the centre takes a new group, and the bond breaks afterwards", "lowest_path_found": [{"point": "the reactants' complex", "molecules": "Si₄H₁₀O + HF₂⁻ + NH₄⁺ + 3 H₂O", "free_energy_at_25_C_kJ_per_mol": {"ωB97M-V": 34.2, "PBE0-D3(BJ)": 34.1, "r²SCAN-D4": 32.7, "LC-ωPBE-D3(BJ)": 34.9, "ωB97M-V in C-PCM": 40.8}, "energy_without_thermal_terms_by_ωB97M-V_kJ_per_mol": -26.6, "centre": "Si3", "centre's_charge": 0.65, "centre's_neighbours": [{"atoms": "Si3–Si5", "group": "SiH₃, which leaves", "length_ang": 2.354, "bond_order": 0.97, "charge": 0.36}, {"atoms": "Si3–O2", "group": "O(Si)", "length_ang": 1.673, "bond_order": 0.7, "charge": -1.0, "hydrogen_bonds_accepted": 1, "angle_from_the_leaving_atom": 110}, {"atoms": "Si3–Si4", "group": "SiH₃", "length_ang": 2.351, "bond_order": 0.98, "charge": 0.38, "angle_from_the_leaving_atom": 111}, {"atoms": "Si3–H15", "group": "H", "length_ang": 1.491, "bond_order": 0.91, "charge": -0.14, "angle_from_the_leaving_atom": 109}]}, {"point": "saddle 1", "what": "Between the two ends of its descents, Si3–F6 forms, H22 moves from O10 to F7 and H30 moves from F6 to O10.", "unstable_mode_per_cm": "440i", "that_mode_mostly_changes": ["F7–H22", "F6–H30", "O10–H22", "O10–H30"], "free_energy_at_25_C_kJ_per_mol": {"ωB97M-V": 47.5, "PBE0-D3(BJ)": 48.5, "r²SCAN-D4": 43.0, "LC-ωPBE-D3(BJ)": 45.8, "ωB97M-V in C-PCM": 50.2}, "energy_without_thermal_terms_by_ωB97M-V_kJ_per_mol": -2.0, "centre": "Si3", "centre's_charge": 0.66, "centre's_neighbours": [{"atoms": "Si3–Si5", "group": "SiH₃, which leaves", "length_ang": 2.345, "bond_order": 0.96, "charge": 0.38}, {"atoms": "Si3–O2", "group": "O(Si)", "length_ang": 1.699, "bond_order": 0.65, "charge": -1.01, "hydrogen_bonds_accepted": 1, "angle_from_the_leaving_atom": 107}, {"atoms": "Si3–Si4", "group": "SiH₃", "length_ang": 2.346, "bond_order": 0.96, "charge": 0.38, "angle_from_the_leaving_atom": 113}, {"atoms": "Si3–F6", "group": "F", "length_ang": 2.567, "bond_order": 0.09, "charge": -0.65, "hydrogen_bonds_accepted": 1, "angle_from_the_leaving_atom": 73}, {"atoms": "Si3–H15", "group": "H", "length_ang": 1.474, "bond_order": 0.93, "charge": -0.14, "angle_from_the_leaving_atom": 114}], "other_changing_bonds": [{"atoms": "F6–H30", "length_ang": 1.212, "bond_order": 0.34}, {"atoms": "F7–H22", "length_ang": 1.185, "bond_order": 0.37}, {"atoms": "O10–H22", "length_ang": 1.165, "bond_order": 0.47}, {"atoms": "O10–H30", "length_ang": 1.145, "bond_order": 0.49}]}, {"point": "intermediate 1", "what": "an adduct", "molecules": "Si₄H₁₀OF⁻ + HF + NH₄⁺ + 3 H₂O", "free_energy_at_25_C_kJ_per_mol": {"ωB97M-V": 38.0, "PBE0-D3(BJ)": 43.6, "r²SCAN-D4": 38.7, "LC-ωPBE-D3(BJ)": 39.7, "ωB97M-V in C-PCM": 43.2}, "energy_without_thermal_terms_by_ωB97M-V_kJ_per_mol": -23.5, "centre": "Si3", "centre's_charge": 0.66, "centre's_neighbours": [{"atoms": "Si3–Si5", "group": "SiH₃, which leaves", "length_ang": 2.341, "bond_order": 0.97, "charge": 0.38}, {"atoms": "Si3–O2", "group": "O(Si)", "length_ang": 1.732, "bond_order": 0.59, "charge": -1.01, "hydrogen_bonds_accepted": 1, "angle_from_the_leaving_atom": 106}, {"atoms": "Si3–Si4", "group": "SiH₃", "length_ang": 2.343, "bond_order": 0.97, "charge": 0.35, "angle_from_the_leaving_atom": 115}, {"atoms": "Si3–F6", "group": "F", "length_ang": 2.289, "bond_order": 0.16, "charge": -0.66, "hydrogen_bonds_accepted": 2, "angle_from_the_leaving_atom": 77}, {"atoms": "Si3–H15", "group": "H", "length_ang": 1.478, "bond_order": 0.92, "charge": -0.14, "angle_from_the_leaving_atom": 115}]}, {"point": "saddle 2", "what": "Between the two ends of its descents, Si3–Si5 breaks.", "unstable_mode_per_cm": "30i", "that_mode_mostly_changes": ["Si3–Si5"], "free_energy_at_25_C_kJ_per_mol": {"ωB97M-V": 79.9, "PBE0-D3(BJ)": 86.5, "r²SCAN-D4": 82.9, "LC-ωPBE-D3(BJ)": 96.5, "ωB97M-V in C-PCM": 87.9}, "energy_without_thermal_terms_by_ωB97M-V_kJ_per_mol": 20.7, "centre": "Si3", "centre's_charge": 1.17, "centre's_neighbours": [{"atoms": "Si3–Si5", "group": "SiH₃, which leaves", "length_ang": 3.113, "bond_order": 0.26, "charge": -0.19}, {"atoms": "Si3–O2", "group": "O(Si)", "length_ang": 1.64, "bond_order": 0.73, "charge": -1.0, "hydrogen_bonds_accepted": 0, "angle_from_the_leaving_atom": 78}, {"atoms": "Si3–Si4", "group": "SiH₃", "length_ang": 2.334, "bond_order": 0.95, "charge": 0.31, "angle_from_the_leaving_atom": 79}, {"atoms": "Si3–F6", "group": "F", "length_ang": 1.683, "bond_order": 0.51, "charge": -0.61, "hydrogen_bonds_accepted": 1, "angle_from_the_leaving_atom": 178}, {"atoms": "Si3–H15", "group": "H", "length_ang": 1.472, "bond_order": 0.88, "charge": -0.17, "angle_from_the_leaving_atom": 82}]}, {"point": "intermediate 2", "what": "an intermediate with the bond broken and a new group on the centre", "molecules": "Si₃H₇OF + SiH₃⁻ + HF + NH₄⁺ + 3 H₂O", "free_energy_at_25_C_kJ_per_mol": {"ωB97M-V": 67.1, "PBE0-D3(BJ)": 79.4, "r²SCAN-D4": 71.3, "LC-ωPBE-D3(BJ)": 88.8, "ωB97M-V in C-PCM": 73.8}, "energy_without_thermal_terms_by_ωB97M-V_kJ_per_mol": 15.9, "centre": "Si3", "centre's_charge": 1.27, "centre's_neighbours": [{"atoms": "Si3–Si5", "group": "SiH₃, which leaves", "length_ang": 4.076, "bond_order": 0, "charge": -0.27}, {"atoms": "Si3–O2", "group": "O(Si)", "length_ang": 1.637, "bond_order": 0.74, "charge": -1.01, "hydrogen_bonds_accepted": 0, "angle_from_the_leaving_atom": 169}, {"atoms": "Si3–Si4", "group": "SiH₃", "length_ang": 2.348, "bond_order": 0.94, "charge": 0.33, "angle_from_the_leaving_atom": 70}, {"atoms": "Si3–F6", "group": "F", "length_ang": 1.637, "bond_order": 0.59, "charge": -0.6, "hydrogen_bonds_accepted": 0, "angle_from_the_leaving_atom": 86}, {"atoms": "Si3–H15", "group": "H", "length_ang": 1.475, "bond_order": 0.87, "charge": -0.19, "angle_from_the_leaving_atom": 61}]}, {"point": "saddle 3", "what": "Between the two ends of its descents, Si3–F7 forms, H22 moves from F7 to O10, H30 moves from O10 to O11 and H31 moves from O11 to Si5.", "unstable_mode_per_cm": "918i", "that_mode_mostly_changes": ["Si5–H31", "O11–H31", "O11–H30", "O10–H30"], "free_energy_at_25_C_kJ_per_mol": {"ωB97M-V": 76.3, "PBE0-D3(BJ)": 84.2, "r²SCAN-D4": 68.4, "LC-ωPBE-D3(BJ)": 92.4, "ωB97M-V in C-PCM": 85.2}, "energy_without_thermal_terms_by_ωB97M-V_kJ_per_mol": 29.4, "centre": "Si3", "centre's_charge": 1.27, "centre's_neighbours": [{"atoms": "Si3–Si5", "group": "SiH₃, which leaves", "length_ang": 3.927, "bond_order": 0, "charge": -0.11}, {"atoms": "Si3–O2", "group": "O(Si)", "length_ang": 1.644, "bond_order": 0.73, "charge": -1.0, "hydrogen_bonds_accepted": 0, "angle_from_the_leaving_atom": 163}, {"atoms": "Si3–Si4", "group": "SiH₃", "length_ang": 2.339, "bond_order": 0.94, "charge": 0.33, "angle_from_the_leaving_atom": 80}, {"atoms": "Si3–F6", "group": "F", "length_ang": 1.652, "bond_order": 0.57, "charge": -0.61, "hydrogen_bonds_accepted": 0, "angle_from_the_leaving_atom": 84}, {"atoms": "Si3–F7", "group": "F", "length_ang": 2.511, "bond_order": 0.11, "charge": -0.64, "hydrogen_bonds_accepted": 2, "angle_from_the_leaving_atom": 95}, {"atoms": "Si3–H15", "group": "H", "length_ang": 1.473, "bond_order": 0.87, "charge": -0.19, "angle_from_the_leaving_atom": 51}], "other_changing_bonds": [{"atoms": "Si5–H31", "length_ang": 1.956, "bond_order": 0.43}, {"atoms": "F7–H22", "length_ang": 1.369, "bond_order": 0.23}, {"atoms": "O10–H22", "length_ang": 1.056, "bond_order": 0.6}, {"atoms": "O10–H30", "length_ang": 1.128, "bond_order": 0.5}, {"atoms": "O11–H30", "length_ang": 1.31, "bond_order": 0.34}, {"atoms": "O11–H31", "length_ang": 1.145, "bond_order": 0.49}]}, {"point": "the products' complex", "molecules": "Si₃H₇OF₂⁻ + SiH₄ + NH₄⁺ + 3 H₂O", "free_energy_at_25_C_kJ_per_mol": {"ωB97M-V": -102.0, "PBE0-D3(BJ)": -67.9, "r²SCAN-D4": -84.6, "LC-ωPBE-D3(BJ)": -81.8, "ωB97M-V in C-PCM": -94.3}, "energy_without_thermal_terms_by_ωB97M-V_kJ_per_mol": -159.6, "centre": "Si3", "centre's_charge": 1.3, "centre's_neighbours": [{"atoms": "Si3–Si5", "group": "SiH₄, which leaves", "length_ang": 4.202, "bond_order": 0, "charge": 0.57}, {"atoms": "Si3–O2", "group": "O(Si)", "length_ang": 1.695, "bond_order": 0.65, "charge": -1.0, "hydrogen_bonds_accepted": 1}, {"atoms": "Si3–Si4", "group": "SiH₃", "length_ang": 2.355, "bond_order": 0.91, "charge": 0.29}, {"atoms": "Si3–F6", "group": "F", "length_ang": 1.77, "bond_order": 0.42, "charge": -0.64, "hydrogen_bonds_accepted": 1}, {"atoms": "Si3–F7", "group": "F", "length_ang": 1.764, "bond_order": 0.44, "charge": -0.66, "hydrogen_bonds_accepted": 0}, {"atoms": "Si3–H15", "group": "H", "length_ang": 1.484, "bond_order": 0.86, "charge": -0.22}]}], "barrier": {"at_25_C_kJ_per_mol": {"ωB97M-V": 79.9, "PBE0-D3(BJ)": 86.5, "r²SCAN-D4": 82.9, "LC-ωPBE-D3(BJ)": 96.5, "ωB97M-V in C-PCM": 87.9}, "range_over_the_methods_kJ_per_mol": 16.6, "that_range_as_percent_of_ωB97M-V's_barrier": 21, "by_ωB97M-V_it_runs": "from the separate reactants to saddle 2", "its_parts_by_ωB97M-V_kJ_per_mol": {"energy_in_a_vacuum": 81.1, "the_continuum": -60.4, "zero_point_energy": 5.6, "thermal_enthalpy": 0.4, "minus_T_times_entropy": 53.3}, "the_same_rise_by_the_structures'_B3LYP-D4_kJ_per_mol": 110.0, "the_same_rise_in_repeats_kJ_per_mol": {"ωB97M-V/def2-QZVPPD": 78.3, "ωB97M-V by Psi4": 80.2}}, "rates": [{"celsius": 25, "barrier_by_ωB97M-V_kJ_per_mol": 79.9, "log10_of_the_rate_per_second_with_1_mol_per_L_of_etchant_with_its_parts_together": {"ωB97M-V": -1.2, "PBE0-D3(BJ)": -2.4, "r²SCAN-D4": -1.7, "LC-ωPBE-D3(BJ)": -4.1, "ωB97M-V in C-PCM": -2.6}}, {"celsius": 80, "barrier_by_ωB97M-V_kJ_per_mol": 90.0, "log10_of_the_rate_per_second_with_1_mol_per_L_of_etchant_with_its_parts_together": {"ωB97M-V": -0.4, "PBE0-D3(BJ)": -1.4, "r²SCAN-D4": -0.9, "LC-ωPBE-D3(BJ)": -2.9, "ωB97M-V in C-PCM": -1.6}}], "net_reaction": {"about": "That bond's reaction with the neutral reagent, between separate molecules in the continuum with no explicit water, each at 1 mol/L but for water, which is pure. Against eight measured equilibria, ωB97M-V's net reactions are 28 kJ/mol (109%) too favourable for the four in which HF replaces a borate's OH, and 6 (47%) off on average for the rest. Against the NBS tables (Wagman et al., J. Phys. Chem. Ref. Data 11, Suppl. 2, 1982), ωB97M-V in SMD hydrates a lone HF 14 kJ/mol (43%) too weakly, and a water 4 kJ/mol (16%) too strongly, which by itself makes the side with HF too high.", "smiles": "F + [SiH3]O[SiH]([SiH3])[SiH3] >> F[SiH]([SiH3])O[SiH3] + [SiH4]", "free_energy_at_25_C_kJ_per_mol": {"ωB97M-V": -142.1, "PBE0-D3(BJ)": -117.6, "r²SCAN-D4": -135.6, "LC-ωPBE-D3(BJ)": -125.6, "CCSD(T)": -136.1, "ωB97M-V in C-PCM": -143.5}, "energy_without_thermal_terms_by_ωB97M-V_kJ_per_mol": -136.5}, "other_saddles_or_held_points": {"about": "These are the structures' own B3LYP-D4 energies, with no thermal terms, above the reactants' complex. None is on the paths above.", "list": [{"between": ["the products' complex", "an intermediate with the bond broken and a new group on the centre"], "is_a_saddle": true, "energy_kJ_per_mol": 68.6, "changing_bonds_ang": ["Si–H 1.94", "O–H 1.14", "O–H 1.29", "O–H 1.15"]}, {"between": ["intermediate 2", "an intermediate with the bond broken and a new group on the centre"], "is_a_saddle": true, "energy_kJ_per_mol": 80.7, "changing_bonds_ang": ["Si–F 2.22", "F–H 1.24", "O–H 1.12"]}]}, "starts_in_the_search": 8250, "doubts": ["Some of these results are doubtful; see the notes after them."], "series": ["SiH–SiH₃, with SiH₃ or OSiH₃ on the centre, in which what changes is the number of OSiH₃ groups on the centre", "SiH(OSiH₃)(SiH₃)–SiH₃ with each etchant"], "structures_ang": {"the separate cluster": ["Si -1.988 0.115 1.607", "O -0.361 0.259 1.408", "Si 0.910 0.146 0.347", "Si 0.977 -1.999 -0.621", "Si 0.717 1.803 -1.314", "H -2.421 -1.257 1.243", "H -2.692 1.095 0.742", "H -2.300 0.384 3.029", "H 2.152 0.371 1.133", "H 2.162 -2.101 -1.514", "H 1.068 -3.056 0.421", "H -0.248 -2.240 -1.430", "H 0.690 3.165 -0.717", "H -0.537 1.604 -2.089", "H 1.871 1.711 -2.247"], "the reactants' complex": ["Si -1.447 -2.448 -0.528", "O -0.959 -1.543 0.777", "Si -1.688 -0.785 2.078", "Si -0.031 -0.035 3.567", "Si -3.030 1.003 1.342", "F -1.050 0.607 -1.822", "F 0.700 0.185 -3.276", "N 0.917 1.748 -0.128", "O 2.237 2.277 -2.606", "O 1.816 -0.837 0.555", "O 2.440 -1.423 -2.062", "H -2.703 -1.900 -1.089", "H -1.686 -3.841 -0.075", "H -0.360 -2.427 -1.526", "H -2.552 -1.781 2.774", "H 0.914 -1.127 3.922", "H 0.735 1.094 2.979", "H -0.707 0.442 4.802", "H -3.796 1.532 2.503", "H -2.186 2.097 0.796", "H -3.990 0.569 0.294", "H -0.272 0.396 -2.497", "H 1.516 2.098 -0.905", "H 1.322 0.855 0.240", "H -0.011 1.528 -0.527", "H 0.833 2.445 0.617", "H 1.732 1.506 -2.963", "H 3.168 2.014 -2.655", "H 0.916 -1.206 0.647", "H 2.092 -1.087 -0.361", "H 3.321 -1.112 -2.319", "H 1.809 -0.842 -2.554"], "saddle 1": ["Si 0.442 2.160 2.931", "O 0.180 1.127 1.676", "Si 1.053 0.328 0.457", "Si 2.858 -0.811 1.432", "Si 1.715 1.959 -1.092", "F 2.120 -0.916 -1.519", "F -1.071 -3.122 -1.365", "N -2.482 0.444 0.548", "O -2.325 -2.345 0.830", "O 0.083 -1.466 -2.568", "O -1.800 0.628 -2.199", "H -0.731 3.059 3.047", "H 0.606 1.398 4.194", "H 1.668 2.962 2.687", "H 0.029 -0.603 -0.050", "H 2.687 -2.285 1.333", "H 4.145 -0.441 0.788", "H 2.970 -0.470 2.880", "H 3.192 1.966 -1.258", "H 1.322 3.317 -0.610", "H 1.093 1.769 -2.427", "H -0.478 -2.302 -1.982", "H -1.711 0.853 1.099", "H -3.371 0.877 0.815", "H -2.513 -0.591 0.721", "H -2.296 0.592 -0.471", "H -1.870 -2.655 0.004", "H -3.162 -2.833 0.858", "H 0.238 -1.765 -3.478", "H 1.089 -1.214 -2.082", "H -2.535 0.464 -2.809", "H -1.148 -0.083 -2.388"], "intermediate 1": ["Si 2.565 -2.705 1.403", "O 1.786 -1.749 0.315", "Si 1.166 -0.133 0.256", "Si -0.883 -0.332 1.375", "Si 2.762 1.212 1.314", "F 0.313 1.978 0.033", "F -3.197 3.204 -0.744", "N -1.840 -1.028 -2.467", "O -1.209 1.663 -2.109", "O -1.503 3.488 0.952", "O 0.018 -2.945 -1.495", "H 2.296 -2.240 2.789", "H 2.072 -4.095 1.245", "H 4.029 -2.679 1.165", "H 1.091 0.005 -1.214", "H -1.056 -1.696 1.955", "H -2.037 -0.092 0.467", "H -0.983 0.641 2.496", "H 3.360 2.193 0.369", "H 3.886 0.405 1.876", "H 2.159 1.964 2.446", "H -2.507 3.328 0.004", "H -1.122 -1.685 -2.082", "H -2.739 -1.212 -2.008", "H -1.572 -0.020 -2.307", "H -1.946 -1.196 -3.473", "H -0.590 1.777 -1.343", "H -2.008 2.149 -1.830", "H -0.746 2.884 0.663", "H -1.793 3.162 1.818", "H -0.466 -3.630 -1.010", "H 0.694 -2.618 -0.859"], "saddle 2": ["Si 4.152 0.681 1.749", "O 2.746 1.273 1.132", "Si 1.195 0.987 0.680", "Si 0.559 -1.247 0.443", "Si 2.786 0.162 -1.865", "F 0.378 1.436 2.081", "F -2.277 1.015 -1.257", "N -3.348 -1.567 -0.718", "O -0.331 1.075 -2.652", "O -3.383 -1.160 2.035", "O -2.455 1.365 1.551", "H 4.347 1.250 3.105", "H 5.276 1.094 0.879", "H 4.095 -0.797 1.840", "H 0.688 2.033 -0.223", "H -0.301 -1.403 -0.756", "H -0.224 -1.729 1.621", "H 1.746 -2.129 0.318", "H 3.646 1.366 -2.210", "H 3.804 -0.645 -1.085", "H 2.864 -0.579 -3.192", "H -1.415 1.030 -1.843", "H -2.966 -0.667 -1.061", "H -2.717 -2.330 -0.988", "H -3.422 -1.515 0.332", "H -4.273 -1.732 -1.129", "H -0.458 0.486 -3.414", "H 0.524 0.773 -2.225", "H -3.064 -0.224 1.963", "H -4.263 -1.100 2.436", "H -2.368 1.334 0.578", "H -1.541 1.463 1.875"], "intermediate 2": ["Si 3.160 -0.172 -2.322", "O 1.594 0.336 -2.318", "Si 0.028 0.113 -1.897", "Si -0.521 -2.161 -1.696", "Si -3.609 -0.290 -0.102", "F -0.796 0.715 -3.177", "F 1.527 -0.844 0.407", "N 2.026 1.849 1.056", "O -0.420 2.693 2.052", "O 0.169 -1.561 2.218", "O -1.689 0.302 2.474", "H 3.229 -1.648 -2.220", "H 3.887 0.446 -1.188", "H 3.773 0.268 -3.597", "H -0.317 1.011 -0.779", "H -1.117 -2.456 -0.371", "H 0.710 -2.981 -1.858", "H -1.478 -2.557 -2.761", "H -4.793 0.533 -0.609", "H -2.823 -0.304 -1.411", "H -4.250 -1.666 -0.272", "H 0.916 -1.180 1.208", "H 2.758 1.986 1.761", "H 1.936 0.838 0.839", "H 2.285 2.358 0.204", "H 1.104 2.209 1.420", "H -0.928 1.858 2.214", "H -0.941 3.179 1.394", "H -0.281 -2.389 1.983", "H -0.562 -0.881 2.349", "H -2.355 0.144 1.709", "H -2.218 0.251 3.287"], "saddle 3": ["Si 3.051 0.036 -2.401", "O 1.423 0.190 -2.603", "Si -0.032 -0.233 -1.966", "Si -0.217 -2.512 -1.476", "Si -3.408 -0.222 0.039", "F -1.016 -0.001 -3.272", "F 1.416 -0.538 0.063", "N 1.650 2.060 0.711", "O -0.547 2.617 2.367", "O 0.485 -1.273 2.177", "O -1.534 0.053 2.492", "H 3.551 0.975 -1.370", "H 3.673 0.386 -3.701", "H 3.423 -1.353 -2.047", "H -0.540 0.781 -1.025", "H -1.173 -3.178 -2.403", "H -0.675 -2.755 -0.087", "H 1.109 -3.163 -1.658", "H -3.719 1.045 -0.737", "H -2.904 -1.088 -1.100", "H -4.813 -0.783 0.170", "H 0.894 -0.984 1.247", "H 2.524 2.250 1.212", "H 1.598 1.039 0.460", "H 1.632 2.626 -0.143", "H 0.832 2.316 1.318", "H -0.970 1.728 2.454", "H -1.217 3.172 1.940", "H 0.255 -2.215 2.111", "H -0.469 -0.693 2.336", "H -2.253 -0.069 1.610", "H -2.029 -0.216 3.285"], "the products' complex": ["Si -1.130 -2.730 0.931", "O -0.790 -1.350 0.083", "Si -0.861 -1.018 -1.577", "Si 1.091 -1.482 -2.810", "Si -3.236 0.717 1.424", "F -0.323 0.639 -1.260", "F -1.443 -2.647 -1.919", "N 0.903 0.411 1.545", "O 1.575 2.563 -1.086", "O 0.302 3.203 1.284", "O 3.348 0.661 0.030", "H -0.311 -3.876 0.472", "H -0.782 -2.434 2.342", "H -2.568 -3.079 0.854", "H -2.130 -0.468 -2.114", "H 0.821 -1.458 -4.278", "H 1.611 -2.846 -2.503", "H 2.209 -0.526 -2.567", "H -2.462 -0.055 2.426", "H -2.365 1.743 0.805", "H -3.762 -0.196 0.383", "H -0.640 3.309 1.079", "H 0.580 1.402 1.576", "H 1.833 0.392 1.084", "H 0.978 0.037 2.496", "H 0.237 -0.165 0.992", "H 0.892 1.886 -1.279", "H 2.316 2.029 -0.730", "H 0.746 3.125 0.404", "H 4.205 0.837 0.451", "H -4.373 1.390 2.103", "H 3.528 -0.017 -0.640"]}, "notes_on_the_results": {"doubts": ["The structures' own method gives a barrier 30 kJ/mol higher, so ωB97M-V's own saddle may lie elsewhere."]}, "run_times": ["search by a learned potential (OrbMol-v2) plus a model of solvation (32 atoms): 831 s on 32 vCPUs (Intel Xeon).", "convergence of saddles, with the descents to their ends, by B3LYP-D4 in C-PCM water, in PySCF, 6 runs (32 atoms): 461 to 1,565 s each on 16 vCPUs (AMD EPYC, Intel Xeon).", "relaxation of the lowest candidates by B3LYP-D4 in C-PCM water, in PySCF, 6 runs (32 atoms): 91 to 1,350 s each on 16 vCPUs (AMD EPYC, Intel Xeon).", "vibrations by B3LYP-D4 in C-PCM water, in PySCF, 8 runs (32 atoms): 783 to 1,078 s each on 32 vCPUs (AMD EPYC, Intel Xeon).", "def2-TZVPD single points in PySCF, in four functionals in SMD water, and in ωB97M-V also in C-PCM and a vacuum, 9 runs (32 atoms): 720 to 1,539 s each on 8 vCPUs (AMD EPYC, Intel Xeon).", "search by a learned potential (OrbMol-v2) plus a model of solvation, 3 runs (12 to 17 atoms): 94 to 483 s each on 16 vCPUs (AMD EPYC).", "relaxation of the lowest candidates by B3LYP-D4 in C-PCM water, in PySCF, 5 runs (2 to 17 atoms): 12 to 197 s each on 4 vCPUs (AMD EPYC).", "vibrations by B3LYP-D4 in C-PCM water, in PySCF, 2 runs (15 to 17 atoms): 161 to 179 s each on 16 vCPUs (AMD EPYC, Intel Xeon).", "search by a learned potential (OrbMol-v2) plus a model of solvation, 2 runs (2 to 5 atoms): 11 to 16 s each on 4 vCPUs (AMD EPYC).", "vibrations by B3LYP-D4 in C-PCM water, in PySCF, 3 runs (2 to 12 atoms): 7 to 217 s each on 4 vCPUs (AMD EPYC).", "ωB97M-V/def2-QZVPPD single point in SMD water, in PySCF, 7 runs (32 atoms): 425 to 752 s each on 16 vCPUs (AMD EPYC, Intel Xeon).", "def2-TZVPD single points in PySCF, in four functionals in SMD water, and in ωB97M-V also in C-PCM and a vacuum, 5 runs (2 to 17 atoms): 11 to 171 s each on 4 vCPUs (AMD EPYC).", "ωB97M-V/def2-QZVPPD single point in SMD water, in PySCF, 2 runs (15 to 17 atoms): 131 to 204 s each on 4 vCPUs (AMD EPYC)."]}